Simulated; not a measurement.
{"formula": "Ni5Cu2Ga2", "space_group": "C2/m", "property": "plasma frequency and Fermi velocity", "method": {"name": "r²SCAN", "program": "The DFT code and BoltzTraP2 26.3.1", "known_error": "In our tests on 28 metals, its plasma frequencies missed the measured ones by 13% in the median and were mostly too high, most of all in the magnets Fe and FeSn, at 1.7 and 2.6 times the measured."}, "notes": ["BoltzTraP2 interpolated the bands from 1598 irreducible k-points. The sums over the Fermi surface are at 300 K, without spin–orbit coupling. The plasma frequency is Drude's, unscreened. All electrons are taken to have one mean free path λ, which isn't calculated. Correlations that make electrons heavier are left out."], "values": {"plasma_frequency_eV": 4.39, "rms_fermi_velocity_1e5_m_per_s": 3.62, "resistivity_times_mean_free_path_1e-16_ohm_m2": 10.1, "lowest_plasma_frequency_eV": 3.69, "highest_plasma_frequency_eV": 4.92, "resistivity_times_mean_free_path_along_best_axis_1e-16_ohm_m2": 8.84, "resistivity_times_mean_free_path_along_worst_axis_1e-16_ohm_m2": 13.2}, "structure": {"cell": {"a": 10.794, "b": 3.622, "c": 5.484, "beta": 107.91}, "sites": [["Ni", "2a", 0, 0, 0], ["Ni", "4i", 0.2183, 0, 0.3287], ["Ni", "4i", 0.3386, 0, 0.0055], ["Cu", "4i", 0.442, 0, 0.6658], ["Ga", "4i", 0.1272, 0, 0.6878]], "relaxed_in": "r²SCAN", "starting_structure": "a calculated one from the Alexandria database"}, "ground_state": {"method": "r²SCAN", "program": "dft", "energy_above_hull_meV_per_atom": 81, "magnetic_order": "none"}, "notes_on_the_results": {"notes": ["The plasma frequency is 4.92 eV at 13° from c, 4.47 along b and 3.69 at 13° from the normal to the bc plane, with a root mean square of 4.39. On their own k-mesh, these sums have 0.64 states per eV and atom at the Fermi level.", "The resistivity times λ is 8.84 × 10⁻¹⁶ Ω m² at 13° from c, 9.29 along b and 13.2 at 13° from the normal to the bc plane, with a harmonic mean of 10.1."]}, "run_times": {"this_property": ["r²SCAN single point with band energies, 6 runs (9 atoms, 432 k-points): from 9 s (bands at 218 k-points) to 23 s (bands at 799 k-points) on 16 vCPUs (AMD EPYC), summing to 1.7 min.", "BoltzTraP2, band interpolation and Boltzmann transport, 3 runs (9 atoms, 8 bands): from 7 s (218 irreducible k-points) to 14 s (1,598 irreducible k-points) on 4 vCPUs (Intel Xeon), summing to 29 s.", "Together these used 29 vCPU-minutes."]}}